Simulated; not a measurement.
{"formula": "NdZnB5O10", "space_group": "P2_1/c", "property": "band gap", "method": {"name": "HSE06, without phonons or spin–orbit coupling", "program": "our DFT code"}, "notes": ["Real 4f levels can lie within the gap, and absorb light below it.", "Coordinates of k are in the reciprocal axes of the conventional cell.", "The remaining notes are on the crystal's structure and ground state.", "Nd is calculated as trivalent, with its 4f electrons held in the core, so their moment and levels are left out. Its PAW file is pslibrary's, regenerated with an added f projector that was set by agreement with VASP."], "structure": {"cell": {"a": 8.691, "b": 7.604, "c": 12.517, "beta": 130.98}, "sites": [["Nd", "4e", 0.0536, 0.1848, 0.2354], ["Zn", "4e", 0.4871, 0.588, 0.8779], ["B", "4e", 0.0928, 0.6731, 0.6092], ["B", "4e", 0.1548, 0.5964, 0.0027], ["B", "4e", 0.2715, 0.033, 0.0529], ["B", "4e", 0.3502, 0.5805, 0.2644], ["B", "4e", 0.485, 0.1865, 0.9147], ["O", "4e", 0.0278, 0.7236, 0.9878], ["O", "4e", 0.0877, 0.1064, 0.9153], ["O", "4e", 0.1182, 0.5432, 0.8859], ["O", "4e", 0.2068, 0.7152, 0.237], ["O", "4e", 0.2304, 0.5243, 0.6457], ["O", "4e", 0.3174, 0.5363, 0.1347], ["O", "4e", 0.3221, 0.0843, 0.8106], ["O", "4e", 0.3209, 0.6266, 0.5094], ["O", "4e", 0.4328, 0.1517, 0.431], ["O", "4e", 0.4448, 0.1524, 0.1296]], "relaxed_in": "r²SCAN", "starting_structure": "a measured one from the Crystallography Open Database"}, "values": {"band_gap_eV": 7.22, "gap_type": "indirect", "valence_top_at": "zone-boundary point k = (0.5, 0.5, 0)", "conduction_bottom_at": "Γ", "least_direct_gap_eV": 7.28, "least_direct_gap_at": "Γ"}, "ground_state": {"method": "r²SCAN", "program": "our DFT code", "energy_above_hull_meV_per_atom": 0, "band_gap_eV": 5.96, "magnetic_order_without_4f_moments": "none"}, "notes_on_the_results": {"on_the_method": {"known_error": "In our tests on 19 crystals other than halides to which it gave over 6 eV, HSE06 missed the measured gap, mostly an edge of absorption, by 0.65 eV on average, and was usually too narrow."}}, "run_times": {"this_property": ["Our DFT code, HSE06 single point with band energies (68 atoms, 12 k-points, bands at 7 k-points): 2.7 h on 16 vCPUs (AMD EPYC)."]}}